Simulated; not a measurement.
{"formula": "C24H22O4", "space_group": "P-1", "property": "effective masses", "method": {"name": "r²SCAN+rVV10 without spin–orbit coupling or phonons, as the bare bands' conductivity masses, averaged over each edge's carriers at 300 K", "program": "The DFT code and BoltzTraP2 26.3.1"}, "notes": ["A carrier's mass is the harmonic mean over directions.", "The distance to the next band is the least at one k-point, among the states within 0.1 eV of the edge.", "Coordinates of k are in the reciprocal axes of the conventional cell.", "The remaining notes are on the crystal's structure and ground state.", "In a crystal of molecules, the gap in r²SCAN+rVV10 was typically 35 to 45% narrower than by G₀W₀ in our tests."], "structure": {"cell": {"a": 8.063, "b": 8.08, "c": 8.278, "alpha": 116.36, "beta": 106.44, "gamma": 99.76}, "sites": [["C", "2i", 0.0107, 0.0218, 0.2342], ["C", "2i", 0.0571, 0.3258, 0.8359], ["C", "2i", 0.0569, 0.885, 0.2814], ["C", "2i", 0.1126, 0.2214, 0.3555], ["C", "2i", 0.2128, 0.9535, 0.4532], ["C", "2i", 0.2305, 0.3964, 1.0128], ["C", "2i", 0.2642, 0.2869, 0.5298], ["C", "2i", 0.3173, 0.6248, 0.6311], ["C", "2i", 0.3159, 0.1504, 0.5753], ["C", "2i", 0.3564, 0.8557, 0.9746], ["C", "2i", 0.4133, 0.8188, 0.8215], ["C", "2i", 0.4426, 0.0356, 0.1515], ["H", "2i", 0.1086, 0.0259, 0.8978], ["H", "2i", 0.0726, 0.3233, 0.3145], ["H", "2i", 0.1681, 0.588, 0.5822], ["H", "2i", 0.2097, 0.3406, 0.1063], ["H", "2i", 0.2491, 0.8481, 0.4902], ["H", "2i", 0.2427, 0.7429, 0.9528], ["H", "2i", 0.2825, 0.5561, 0.0991], ["H", "2i", 0.3347, 0.3449, 0.9649], ["H", "2i", 0.3552, 0.6256, 0.5143], ["H", "2i", 0.3973, 0.0629, 0.2697], ["H", "2i", 0.4352, 0.2031, 0.7092], ["O", "2i", 0.014, 0.4396, 0.7853], ["O", "2i", 0.3688, 0.4768, 0.6641]], "relaxed_in": "r²SCAN+rVV10", "starting_structure": "a measured one from the Crystallography Open Database"}, "values": {"electron_mass_mₑ": 3.5, "electron_masses_by_direction_mₑ": {"at 17° from the normal to the ac plane": 1.7, "at 12° from c": 5.1, "at 8° from the normal to the bc plane": 20}, "electron_density_of_states_mass_mₑ": 4.6, "effective_density_of_conduction_states_at_300_K_per_cm3": 2.5e+20, "conduction_bottom_at": "zone-boundary point k = (0.5, −0.5, 0)", "distance_to_the_next_conduction_band_eV": 0.21, "hole_mass_mₑ": 7.9, "hole_masses_by_direction_mₑ": {"at 7° from b": 3.3, "at 25° from [101]": 19, "at 14° from [10−1]": 43}, "hole_density_of_states_mass_mₑ": 7.3, "effective_density_of_valence_states_at_300_K_per_cm3": 5e+20, "valence_top_at": "zone-boundary point k = (0, 0.5, 0)", "distance_to_the_next_valence_band_eV": 0.07}, "ground_state": {"method": "r²SCAN+rVV10", "program": "dft", "energy_above_hull_meV_per_atom": 185, "magnetic_order": "none"}, "notes_on_the_results": {"on_the_method": {"known_error": "We have no test on crystals of molecules or on bands as narrow as its electrons' and holes', whose masses depend strongly on the functional, and whose real carriers often hop as small polarons."}}, "run_times": {"this_property": ["r²SCAN+rVV10 single point with band energies, 5 runs (50 atoms, 3×3×3 k-mesh): from 16 s (bands at 63 k-points) to 28 s (bands at 320 k-points) on 16 vCPUs (AMD EPYC), summing to 1.8 min.", "BoltzTraP2, band interpolation and Boltzmann transport (50 atoms, 6 bands, 526 irreducible k-points): 6 s on 4 vCPUs (AMD EPYC).", "Together these used 30 vCPU-minutes."]}}